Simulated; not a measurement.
{"material": "amorphous Zr₀.₆Mg₀.₄O₁.₃₇N₀.₁₅ on InGaAs₂", "family": "amorphous insulators on silicon, germanium and other cubic channels", "design": {"channel": "InGaAs2", "host": "Zr", "guest": "Mg", "share": 0.4, "nitrogen": 0.1}, "what": "band alignment of amorphous Zr₀.₆Mg₀.₄O₁.₃₇N₀.₁₅ and InGaAs₂(001), as the mean of 10 stacks", "method": "A stack is periodic, with two abrupt interfaces on InGaAs₂(001), and has no native oxide, interlayer, hydrogen or fixed charge. Both of the channel's faces end in Ga and In. The insulator has just enough extra anions to take the electrons of the faces' cut bonds. The channel is an unstrained, ordered cell of eight atoms, and not a random alloy. The insulator was melted and quenched between the faces by the learned potential PET-MAD, with every mass set to 25 u, under restraints that keep the channel whole, its back bonds free of anions, the anions apart and the film unpolarised. Then r²SCAN relaxed it for up to about eight steps at one k-point, with the channel's inner planes held, and lined up the two sides by the potentials at their atoms. The insulator's edges are medians over 6 cells of the glass alone, which PET-MAD quenched and r²SCAN relaxed. They are from PBE0 with 1/ε∞ of exact exchange, in one snapshot of PET-MAD's zero-point and 300 K vibrations. The channel's edges are HSE06's at r²SCAN's lattice, with the valence edge raised as spin–orbit coupling raises r²SCAN's. The code is our DFT code, but for the channel's lattice and spin–orbit shift and the glass's ε∞, which are VASP's. The optical permittivity is from r²SCAN in VASP.", "check_against_measurements": {"summary": "This method failed its check, against internal photoemission from one group on 12 channels and photoemission from seven groups on silicon. Between channels, a change in the insulator's conduction edge over the channel's valence edge was 0.68 eV off (root mean square), where 0.5 was allowed and predicting no change gives 0.70. A change of insulator was 0.69 eV off for electrons, against 0.64, and 0.87 for holes, against 0.92. Without silica, both were about twice as far off as predicting no change. Against internal photoemission, the conduction edges of insulators other than silica lay 0.5 eV too low on silicon, on average, and 0.5 eV too high on germanium. Barriers for holes were 0.7 eV too high on average, and Al₂O₃'s and HfO₂'s on silicon 0.9 to 2.3 eV too high. Nine of the alloy channels weren't compared, SiGe among them. The channel's gap, which the barrier for electrons subtracts, is unchecked, as are the density, the permittivity and the bonds.", "properties": {}}, "caveats": ["The potential feels no long-range field, and it sets where the ions near the interface end up, and so the interface's dipole. Melting eight pairs again in r²SCAN moved their mean barriers by up to 0.7 eV, and the standard errors leave that out.", "A stack has a gap if r²SCAN gives it over 0.3 eV at its one k-point. The others are averaged in, and the mean is unsound if they are the majority.", "By our own rule, a cell is partly crystallised if its cations' strongest Bragg peak is over half a perfect crystal's. Glassy ones have 0.15 to 0.4 of it, and some lie between.", "The hybrid's gaps of these glasses can miss those of real films by about 2 eV either way. Silica's is 9.9 eV against a measured 8.9 (Afanas'ev and Stesmans, 2000)."], "percent_of_stacks_with_a_gap": 100.0, "channel_gap_ev": 0.52, "values": {"electron_barrier_ev": 2.414, "hole_barrier_ev": 2.2, "insulator_gap_ev": 5.134, "density_g_cm3": 4.588, "optical_permittivity": 4.161}, "standard_errors_of_sampling": {"electron_barrier_ev": 0.087, "hole_barrier_ev": 0.135, "insulator_gap_ev": 0.118, "density_g_cm3": 0.04, "optical_permittivity": 0.04}, "standard_deviation_between_stacks_ev": 0.176, "with_the_glass_edges_from": {"r2scan": {"electron_barrier_ev": 1.9, "hole_barrier_ev": 1.4}, "hse06": {"electron_barrier_ev": 2.202, "hole_barrier_ev": 2.015}, "dielectric_dependent_pbe0_at_rest": {"electron_barrier_ev": 2.538, "hole_barrier_ev": 2.347}}, "partly_crystallised_but_counted_with_the_rest": {"stacks": "0 of 10", "cells_of_the_glass": "0 of 6"}, "definitions": "The barrier for holes is the channel's valence edge less the insulator's, and that for electrons is the insulator's conduction edge less the channel's. By our own rule, the glass's valence edge passes over one filled level for every 20 anions, which in oxides usually puts it 0.2 to 0.7 eV under the highest, and with nitrogen can put it further. Its conduction edge passes over up to as many empty levels that are spread over fewer than ten atoms.", "run_times": ["r²SCAN and HSE06 on the channel's crystal in our DFT code (8 atoms): 279 s on 16 vCPUs (AMD EPYC).", "melt, quench and vibrations of the glass with PET-MAD, 6 runs (109 atoms): 969 to 1,098 s each on 4 vCPUs (Intel Xeon).", "r²SCAN relaxation of the glass in our DFT code, 6 runs (109 atoms): 241 to 505 s each on 16 vCPUs (AMD EPYC, Intel Xeon).", "levels of the glass in our DFT code, once with HSE06 and twice with dielectric-dependent PBE0, 6 runs (109 atoms): 255 to 467 s each on 16 vCPUs (AMD EPYC, Intel Xeon).", "melt and quench of the insulator on the channel with PET-MAD, 10 runs (251 atoms): 549 to 1,297 s each on 16 vCPUs (AMD EPYC, Intel Xeon).", "r²SCAN relaxation of the stack in our DFT code, 10 runs (251 atoms): 328 to 954 s each on 16 vCPUs (AMD EPYC, Intel Xeon)."]}